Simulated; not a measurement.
{"formula": "Cu2ZrTeS2", "space_group": "C2/m", "property": "orbital make-up of the electronic states", "method": {"name": "r²SCAN, with Löwdin's projections of the states", "program": "our DFT code", "known_error": "In our tests on 61 crystals, our DFT code and VASP agreed within 0.05 eV on a centre and 1 point on a share nine times in ten, but another choice of orbitals often changes a share by 10 to 60% of itself, and typically moves a centre by 0.1 eV, or by 0.3 for an early metal's d and 0.7 for a metal's p."}, "notes": ["Our DFT code projects the states on free atoms' orbitals, made orthogonal by Löwdin's method, and our own script averages over energy, so counts and shares are approximate.", "A shell's centre is the mean energy of the middle 80% of its filled states, over all its element's atoms, and its marks are the means around their 10% and 90% points. Its count includes its share of the bonds, so a formally empty shell has one too.", "Energies are from the valence-band top, and states are counted down to −12 eV, or −17 for Zr 4d, Te 5s, Te 5p and S 3p. A shell may have gaps between its marks, so its centre is a mean and needn't be a level. Weight in a distant band can pull a mark far out, and the centre too.", "The shares of the highest filled and the lowest empty state are means over any states that are degenerate with them. Those within 0.3 eV can differ, since a flatter band nearby can outweigh that state.", "The rest of the states lies in shells that aren't named, such as most elements' outer s, or in no orbital, as between the atoms. Most metals' empty p shells aren't projected on, so their neighbours' counts and shares take in part of that weight.", "These states are calculated without spin–orbit coupling, which would split Te 5p.", "The remaining notes are on the crystal's structure and ground state.", "r²SCAN puts Cu's and Ag's filled d levels too high, so such a compound's gap is typically 0.6 to 1.1 eV too narrow, and can close."], "structure": {"cell": {"a": 19.519, "b": 3.905, "c": 7.324, "beta": 102.48}, "sites": [["Cu", "4i", 0.0468, 0, 0.163], ["Cu", "4i", 0.2902, 0, 0.5782], ["Zr", "4i", 0.3624, 0, 0.9624], ["Te", "4i", 0.2528, 0, 0.2208], ["S", "4i", 0.0747, 0, 0.8597], ["S", "4i", 0.4104, 0, 0.6835]], "relaxed_in": "r²SCAN", "starting_structure": "a calculated one from the Open Quantum Materials Database"}, "values": {"filled_shells": {"Cu 3d": {"electrons_per_atom": 9.7, "centre_eV": -2.99, "lower_mark_eV": -4.6, "upper_mark_eV": -1.7}, "Zr 4d": {"electrons_per_atom": 2.9, "centre_eV": null, "lower_mark_eV": null, "upper_mark_eV": -1.5}, "Te 5s": {"electrons_per_atom": 1.8, "centre_eV": -12.1, "lower_mark_eV": -12.6, "upper_mark_eV": -9.0}, "Te 5p": {"electrons_per_atom": 4.6, "centre_eV": -3.65, "lower_mark_eV": -5.9, "upper_mark_eV": -1.3}, "S 3p": {"electrons_per_atom": 4.7, "centre_eV": -4.23, "lower_mark_eV": -5.9, "upper_mark_eV": -1.6}}, "shares_within_0.3_eV_of_the_valence_band_top_percent": {"Te 5p": 55, "Cu 3d": 20, "Zr 4d": 11, "S 3p": 10, "the rest": 3}, "shares_within_0.3_eV_of_the_conduction_band_bottom_percent": {"Zr 4d": 68, "S 3p": 12, "Te 5p": 5, "Cu 3d": 4, "Te 5s": 1, "the rest": 10}, "shares_of_the_highest_filled_state_percent": {"Te 5p": 60, "Cu 3d": 19, "S 3p": 10, "Zr 4d": 9, "the rest": 2}, "shares_of_the_lowest_empty_state_percent": {"Zr 4d": 71, "S 3p": 12, "Cu 3d": 3, "Te 5s": 1, "Te 5p": 1, "the rest": 11}}, "ground_state": {"method": "r²SCAN", "program": "our DFT code", "energy_above_hull_meV_per_atom": 52, "magnetic_order": "none"}, "notes_on_the_results": {"notes": ["Part of Zr 4d lies far down, among the s bands, which pull its lower mark down to −9.6 eV, and can pull its centre too, which comes out at −3.95 eV, so neither is given as a value."]}, "run_times": {"this_property": ["Our DFT code, r²SCAN single point with density of states (12 atoms, 256 k-points, 1,800-point k-mesh for the density of states): 59 s on 16 vCPUs (AMD EPYC)."]}}